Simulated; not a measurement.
{"material": "amorphous Al₀.₇Ta₀.₃O₁.₈ on 4H-SiC", "family": "amorphous insulators on GaN and silicon carbide", "design": {"channel": "4H-SiC", "host": "Al", "guest": "Ta", "share": 0.3, "nitrogen": 0}, "what": "one cell of amorphous Al₀.₇Ta₀.₃O₁.₈", "formula": "Al28Ta12O72", "method": "Quenched from the melt with the learned potential PET-MAD, which also gave the vibrations, and relaxed with its cell in r²SCAN (our DFT code). The gap with vibrations is from one snapshot, so its difference from the gap at rest is noisy. A gap is at Γ. It passes over one filled level for every 20 anions, and up to as many empty ones that are spread over fewer than ten atoms. The number of empty levels that are passed over is 4 in r²SCAN, 4 in HSE06, and in dielectric-dependent PBE0 4 at rest and 3 in the snapshot. So those four gaps may not all end on the same level. With 3 empty levels passed over in each, and the same filled ones, the gaps would be 4.23, 5.42, 6.97 and 6.59 eV. Our DFT code is version 0.2.0, and VASP is version 6.6.1, in our patched build r10. PET-MAD gives forces in two ways, as the gradient of its energy and by a quicker direct prediction, which needn't agree with it. This cell was quenched with the gradient, and the glasses in the method's own check against measurements with the direct forces. The optical permittivity is from r²SCAN in VASP.", "check_against_measurements": {"summary": "Barriers for holes were compared with 18 photoemission values from three groups, mostly of simple oxides on GaN. A change of insulator within one group's values was 0.63 eV off, against 1.03 eV for predicting no change, but among the metal oxides alone it was hardly better than predicting no change. Barriers for electrons failed the same check (1.6 eV off, no better than no change), and oxynitrides, the interface's own dipole and the other properties are unchecked.", "properties": {"barrier for holes": {"bar": "missed, with an error in a change of 0.63 eV, where 0.5 was allowed and predicting no change gives 1.03", "least_change_taken_as_resolved": "0.65 eV"}}, "failed": {"barrier for electrons": "an error in a change of 1.63 eV, against a bar of 0.50 and 1.60 for predicting no change"}}, "known_limit": "Against 12 measured cases on GaN and SiC, ten of this method's conduction edges were within about 0.8 eV, as often high as low. MgO's was about 3 eV too low, and that of an oxide of Al and Ti 1.5 eV too high. So a change in the barrier for electrons between insulators was no better than predicting none.", "caveats": ["By our own rule, a cell is partly crystallised if its cations' strongest Bragg peak is over half a perfect crystal's. Glassy ones have 0.15 to 0.4 of it, and some lie between.", "The hybrid's gaps of these glasses can miss those of real films by about 2 eV either way. Silica's is 9.9 eV against a measured 8.9 (Afanas'ev and Stesmans, 2000), and MgO's barriers on GaN are 2.3 eV for holes and 0.1 for electrons, against a measured 1.2 and 2.8 (Supardan and colleagues, 2019)."], "quench_ps": 13.8, "partly_crystallised": false, "density_g_cm3": 4.447, "optical_permittivity_zz": 3.053, "gap_ev": {"r2scan": 4.281, "hse06": 5.475, "dielectric_dependent_pbe0": 7.021, "dielectric_dependent_pbe0_with_vibrations": 6.593}, "cations": {"Al": {"anions_around": 4.357, "median_bond_angstrom": 1.791}, "Ta": {"anions_around": 5.667, "median_bond_angstrom": 1.971}}, "largest_force_left_ev_angstrom": 0.018, "structure_from_learned_potential": {"lattice_angstrom": [[11.52, 0.0, 0.0], [0.0, 11.52, 0.0], [0.0, 0.0, 11.52]], "sites_fractional": [["O", 0.7378, 0.6888, 0.7713], ["O", 0.7468, 0.3727, 0.7791], ["O", 0.5014, 0.1466, 0.4502], ["Al", 0.8014, 0.6608, 0.2812], ["Al", 0.3214, 0.834, 0.0346], ["O", 0.5416, 0.5124, 0.8296], ["O", 0.1406, 0.5687, 0.239], ["Al", 0.2513, 0.2957, 0.9705], ["Al", 0.2879, 0.9019, 0.5926], ["O", 0.9348, 0.0368, 0.614], ["Al", 0.1327, 0.3098, 0.7294], ["O", 0.3755, 0.4973, 0.2353], ["O", 0.1925, 0.9077, 0.9933], ["Al", 0.5061, 0.273, 0.3657], ["Al", 0.9589, 0.3724, 0.5624], ["Al", 0.6749, 0.9375, 0.2579], ["Ta", 0.042, 0.8247, 0.9621], ["O", 0.3253, 0.6182, 0.8587], ["Al", 0.4968, 0.6347, 0.6098], ["O", 0.6264, 0.5374, 0.6067], ["O", 0.3615, 0.1031, 0.2494], ["O", 0.9779, 0.3544, 0.7147], ["Ta", 0.8088, 0.4435, 0.0679], ["Al", 0.0949, 0.7239, 0.2429], ["O", 0.3262, 0.9041, 0.4327], ["O", 0.7961, 0.9219, 0.7564], ["O", 0.342, 0.3031, 0.3683], ["Al", 0.6708, 0.8258, 0.7205], ["O", 0.5089, 0.419, 0.4356], ["O", 0.5862, 0.8949, 0.1442], ["O", 0.5147, 0.5303, 0.0604], ["O", 0.8732, 0.1702, 0.2233], ["O", 0.6732, 0.3005, 0.3617], ["O", 0.4993, 0.2817, 0.2039], ["O", 0.4292, 0.8714, 0.9358], ["Ta", 0.5574, 0.014, 0.5217], ["Al", 0.3565, 0.6485, 0.2039], ["O", 0.8049, 0.3848, 0.5495], ["O", 0.1739, 0.3596, 0.8624], ["O", 0.3363, 0.9015, 0.1719], ["O", 0.1977, 0.1083, 0.3982], ["Al", 0.2451, 0.4939, 0.5967], ["O", 0.2121, 0.1516, 0.9638], ["O", 0.7412, 0.6012, 0.1482], ["O", 0.7664, 0.5502, 0.9319], ["O", 0.8857, 0.1442, 0.8263], ["Ta", 0.5831, 0.9454, 0.9893], ["Al", 0.5959, 0.6541, 0.1086], ["O", 0.2466, 0.7507, 0.5731], ["O", 0.7057, 0.7731, 0.3169], ["Ta", 0.0284, 0.4822, 0.3063], ["O", 0.0063, 0.2458, 0.4989], ["O", 0.5057, 0.6926, 0.2319], ["O", 0.5665, 0.9218, 0.3784], ["O", 0.9986, 0.9891, 0.0669], ["Al", 0.7897, 0.9927, 0.6216], ["Al", 0.8786, 0.2992, 0.8205], ["O", 0.0599, 0.7373, 0.094], ["Al", 0.7293, 0.2225, 0.2353], ["O", 0.6366, 0.0982, 0.2369], ["O", 0.1068, 0.7338, 0.845], ["Ta", 0.6854, 0.5193, 0.7738], ["O", 0.5274, 0.7501, 0.7029], ["O", 0.2653, 0.7236, 0.3046], ["O", 0.0045, 0.9625, 0.8524], ["O", 0.2749, 0.5424, 0.4514], ["O", 0.736, 0.002, 0.9807], ["O", 0.1609, 0.9791, 0.586], ["O", 0.9535, 0.6606, 0.2975], ["O", 0.5882, 0.9246, 0.8128], ["Al", 0.3681, 0.4522, 0.379], ["Al", 0.5587, 0.7643, 0.3576], ["Al", 0.4485, 0.8681, 0.7776], ["Ta", 0.683, 0.4375, 0.465], ["O", 0.7442, 0.5505, 0.3773], ["O", 0.3007, 0.8473, 0.7458], ["Al", 0.1439, 0.0477, 0.0391], ["Ta", 0.2277, 0.2271, 0.2712], ["O", 0.1426, 0.0919, 0.1915], ["Al", 0.4251, 0.3975, 0.1246], ["O", 0.6848, 0.0967, 0.581], ["Al", 0.424, 0.5293, 0.9305], ["O", 0.8255, 0.9386, 0.2332], ["O", 0.982, 0.0316, 0.3919], ["O", 0.4707, 0.6938, 0.4651], ["Al", 0.004, 0.0729, 0.7501], ["Ta", 0.0709, 0.0978, 0.5153], ["O", 0.107, 0.8807, 0.2747], ["Al", 0.4934, 0.1259, 0.1711], ["O", 0.6333, 0.7466, 0.9899], ["O", 0.1085, 0.1617, 0.6951], ["O", 0.8935, 0.36, 0.9612], ["O", 0.1422, 0.5733, 0.6752], ["O", 0.9128, 0.4488, 0.1922], ["O", 0.6841, 0.8823, 0.5751], ["O", 0.7142, 0.3294, 0.1229], ["Ta", 0.2333, 0.6852, 0.7465], ["O", 0.21, 0.3529, 0.608], ["O", 0.2743, 0.3026, 0.132], ["O", 0.005, 0.4833, 0.4661], ["Al", 0.8498, 0.9883, 0.8845], ["Al", 0.7641, 0.707, 0.9256], ["Al", 0.3082, 0.6984, 0.4479], ["O", 0.5065, 0.0845, 0.0272], ["O", 0.8758, 0.8036, 0.9487], ["O", 0.4398, 0.9633, 0.6276], ["Ta", 0.9542, 0.0299, 0.2301], ["O", 0.1052, 0.3338, 0.2967], ["O", 0.3695, 0.5688, 0.6496], ["O", 0.3264, 0.6876, 0.0657], ["O", 0.3807, 0.388, 0.9748], ["Ta", 0.2557, 0.9587, 0.2974]]}, "structure_after_r2scan": {"lattice_angstrom": [[11.615, 0.132, 0.106], [0.132, 11.105, 0.006], [0.106, 0.006, 11.81]], "sites_fractional": [["O", 0.7253, 0.6951, 0.7841], ["O", 0.7421, 0.3752, 0.7841], ["O", 0.5053, 0.1517, 0.4504], ["Al", 0.7929, 0.6546, 0.2827], ["Al", 0.3195, 0.8188, 0.0202], ["O", 0.5326, 0.5231, 0.8493], ["O", 0.141, 0.5857, 0.2524], ["Al", 0.2531, 0.2937, 0.9691], ["Al", 0.2911, 0.9113, 0.595], ["O", 0.9318, 0.0316, 0.609], ["Al", 0.1326, 0.3104, 0.7259], ["O", 0.3743, 0.4929, 0.2382], ["O", 0.1898, 0.892, 0.9833], ["Al", 0.5153, 0.2739, 0.359], ["Al", 0.9563, 0.3753, 0.5607], ["Al", 0.6797, 0.9381, 0.2558], ["Ta", 0.0348, 0.8249, 0.9547], ["O", 0.3247, 0.6382, 0.8616], ["Al", 0.4922, 0.6356, 0.614], ["O", 0.6193, 0.5342, 0.6189], ["O", 0.3709, 0.0825, 0.2561], ["O", 0.9769, 0.3617, 0.7099], ["Ta", 0.8208, 0.4403, 0.0674], ["Al", 0.0613, 0.7225, 0.2274], ["O", 0.3273, 0.8976, 0.4362], ["O", 0.7881, 0.9254, 0.7515], ["O", 0.3472, 0.2976, 0.3677], ["Al", 0.6632, 0.8319, 0.7221], ["O", 0.5082, 0.4211, 0.4348], ["O", 0.5684, 0.9318, 0.1528], ["O", 0.5203, 0.5194, 0.0704], ["O", 0.8849, 0.1737, 0.2276], ["O", 0.679, 0.3069, 0.3606], ["O", 0.5033, 0.2719, 0.2051], ["O", 0.4293, 0.8694, 0.9332], ["Ta", 0.5584, 0.016, 0.5222], ["Al", 0.3697, 0.648, 0.2056], ["O", 0.8032, 0.3833, 0.5497], ["O", 0.1759, 0.3509, 0.8579], ["O", 0.3251, 0.8936, 0.1511], ["O", 0.1935, 0.094, 0.392], ["Al", 0.248, 0.4984, 0.595], ["O", 0.222, 0.1429, 0.9662], ["O", 0.7432, 0.5916, 0.1545], ["O", 0.7609, 0.5518, 0.94], ["O", 0.8783, 0.1458, 0.8159], ["Ta", 0.5756, 0.9532, 0.9867], ["Al", 0.6016, 0.6423, 0.1141], ["O", 0.2628, 0.7531, 0.5803], ["O", 0.7036, 0.7793, 0.3059], ["Ta", 0.034, 0.4788, 0.3054], ["O", 0.0057, 0.2451, 0.4951], ["O", 0.5148, 0.6911, 0.234], ["O", 0.5686, 0.9241, 0.3818], ["O", 0.0077, 0.9882, 0.0663], ["Al", 0.787, 0.9939, 0.6181], ["Al", 0.8778, 0.3053, 0.8147], ["O", 0.0391, 0.7262, 0.0824], ["Al", 0.7403, 0.2263, 0.2396], ["O", 0.6505, 0.1017, 0.2476], ["O", 0.0998, 0.7313, 0.84], ["Ta", 0.672, 0.5243, 0.7847], ["O", 0.5219, 0.7548, 0.7045], ["O", 0.2954, 0.7399, 0.3039], ["O", 0.997, 0.9621, 0.8476], ["O", 0.2814, 0.5529, 0.4544], ["O", 0.7266, 0.0057, 0.9728], ["O", 0.1551, 0.9721, 0.5827], ["O", 0.9395, 0.6589, 0.294], ["O", 0.58, 0.9363, 0.8122], ["Al", 0.3673, 0.452, 0.3804], ["Al", 0.5613, 0.7636, 0.3595], ["Al", 0.4425, 0.8772, 0.7781], ["Ta", 0.6783, 0.4385, 0.4737], ["O", 0.7324, 0.5603, 0.3894], ["O", 0.2952, 0.8629, 0.7485], ["Al", 0.1551, 0.0382, 0.0429], ["Ta", 0.2429, 0.2145, 0.272], ["O", 0.1543, 0.0778, 0.1919], ["Al", 0.4259, 0.3888, 0.1264], ["O", 0.6847, 0.1027, 0.5752], ["Al", 0.413, 0.5498, 0.9533], ["O", 0.8307, 0.9362, 0.2208], ["O", 0.9781, 0.0203, 0.3884], ["O", 0.4795, 0.6939, 0.4698], ["Al", 0.9979, 0.071, 0.7418], ["Ta", 0.0658, 0.0892, 0.5069], ["O", 0.1043, 0.8678, 0.2688], ["Al", 0.5067, 0.1014, 0.1765], ["O", 0.6337, 0.7563, 0.0108], ["O", 0.1031, 0.1596, 0.69], ["O", 0.8999, 0.3584, 0.954], ["O", 0.1437, 0.5805, 0.6727], ["O", 0.9286, 0.4431, 0.1858], ["O", 0.6817, 0.8802, 0.5771], ["O", 0.7261, 0.3259, 0.1225], ["Ta", 0.2345, 0.6916, 0.7443], ["O", 0.2089, 0.3539, 0.6055], ["O", 0.2808, 0.2879, 0.1324], ["O", 0.9976, 0.4847, 0.4587], ["Al", 0.8411, 0.9878, 0.8766], ["Al", 0.7577, 0.7127, 0.932], ["Al", 0.3202, 0.7166, 0.4486], ["O", 0.5029, 0.0984, 0.0256], ["O", 0.8669, 0.8136, 0.943], ["O", 0.4371, 0.9719, 0.6267], ["Ta", 0.9606, 0.0245, 0.2281], ["O", 0.1203, 0.3329, 0.2984], ["O", 0.369, 0.5644, 0.6578], ["O", 0.3459, 0.6683, 0.0623], ["O", 0.3675, 0.4011, 0.9849], ["Ta", 0.2597, 0.9347, 0.2904]]}, "run_times": ["r²SCAN and HSE06 on the channel's crystal in our DFT code (8 atoms): 8 s on 16 vCPUs (Intel Xeon).", "melt and quench of the insulator on the channel with PET-MAD, 10 runs (292 atoms): 1,014 to 2,897 s each on 16 vCPUs (AMD EPYC, Intel Xeon).", "r²SCAN relaxation of the stack in our DFT code, 10 runs (388 atoms): 188 to 402 s each on 16 vCPUs (AMD EPYC, Intel Xeon).", "melt, quench and vibrations of the glass with PET-MAD, on its energy's gradient, 6 runs (112 atoms): 3,404 to 3,529 s each on 4 vCPUs (AMD EPYC).", "r²SCAN relaxation of the glass in our DFT code, 6 runs (112 atoms): 133 to 341 s each on 16 vCPUs (AMD EPYC, Intel Xeon).", "levels of the glass in our DFT code, once with HSE06 and twice with dielectric-dependent PBE0, 6 runs (112 atoms): 190 to 817 s each on 16 vCPUs (AMD EPYC, Intel Xeon)."]}